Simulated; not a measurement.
{"material": "amorphous Ta₃₉Al₃₇Zr₂₄ oxide", "family": "amorphous high-κ oxides", "design": {"base": "Zr", "second": "Al", "second_percent": 37, "third": "Ta", "third_percent": 39, "fourth": null, "fourth_percent": 0, "nitrogen": 0}, "nominal_atomic_percent": {"Al": 12.29, "O": 66.78, "Ta": 12.96, "Zr": 7.97}, "method": "One cell of this glass, which learned potentials quenched from the melt and DFT then relaxed. One cell's values scatter about the glass's. Springs kept the hot anions from pairing. So fast a quench leaves more disorder than a real glass has, and the composition may really crystallise or unmix. VASP then calculated the cells in r²SCAN+rVV10 at one k-point, without spin. A cell counts as relaxed if no force is over 0.15 eV/Å. A learned potential proposes how the ions follow a strain or a field, and directions in which it slides are pinned. That can leave one cell's modulus a fifth too high. The moduli are Voigt's averages, an upper bound. Neighbours are counted within 1.32 times the cation's usual distance to its three nearest anions, and their means are over the cations. The mean bond length averages each kind of bond's median. The formation energy is from the elements' crystals and molecules, whose runs had their own cutoff and k-meshes, with no correction. The electrons' responses are plain r²SCAN's. The spectrum is of independent electrons on a finer mesh, with the empty bands raised by HSE06's shift. Tauc's line is fitted where α is 30,000 to 200,000 per cm, and no gap is given where it ends well below the cells' lowest transitions. The index is at 633 nm, from ε∞ in a finite field, with that spectrum's dispersion.", "check_against_measurements": {"summary": "Against measurements on dense films and bulk glasses of oxides and oxynitrides, this method's mean error, and its root-mean-square error in a change, were: density 1% low and 5% (45 cases); Young's modulus 18% low and 21% (29 cases); index 1% high and 3% (34 cases); dielectric constant κ 3% low and 37% (76 cases); Tauc gap 13% low and 23% (31 cases, and 1 with no value). Over amorphous materials of all sorts, they were 1% high and 2% for 50 bond lengths, and 1% high and 13% for 53 coordination numbers. No formation energy or thermal conductivity was compared.", "properties": {"density": {"bar": "met", "least_change_taken_as_resolved": "12%"}, "Young's modulus": {"bar": "missed, with an error in a change of 21% (23% among films), against a bar of 11% and 64% for predicting no change", "least_change_taken_as_resolved": "26%"}, "refractive index": {"bar": "missed, with an error in a change of 4.1% among films, against a bar of 3.5% and 19% for predicting no change", "least_change_taken_as_resolved": "7%"}, "dielectric constant κ": {"bar": "missed, with an error in a change of 37% (45% among films), against a bar of 15% and 90% for predicting no change", "least_change_taken_as_resolved": "57%"}, "Tauc gap": {"bar": "missed, with an error in a change of 23%, against a bar of 9% and 39% for predicting no change", "least_change_taken_as_resolved": "26%"}, "mean bond length": {"bar": "missed, with an error in a change of 2.7% among films, against a bar of 2% and 22% for predicting no change", "least_change_taken_as_resolved": "4%"}, "mean coordination number": {"bar": "missed, with an error in a change of 13% (15% among films), against a bar of 10% and 69% for predicting no change", "least_change_taken_as_resolved": "17%"}}}, "atoms_in_the_cell": {"Al": 12, "O": 69, "Ta": 14, "Zr": 8}, "density_g_per_cm3": 6.077, "youngs_modulus_gpa": 123.093, "mean_coordination": 5.588, "mean_bond_length_angstrom": 1.97, "formation_energy_ev_per_atom": -3.218, "static_dielectric_constant": 14.512, "refractive_index": 2.004, "tauc_gap_ev": 4.808, "bulk_modulus_gpa": 93.931, "shear_modulus_gpa": 48.023, "electronic_dielectric_constant": 3.882, "hse06_gap_between_levels_at_gamma_ev": 4.436, "failures": [], "structure_from_the_learned_potential": {"cubic_cell_side_angstrom": 10.904, "positions_angstrom": {"Al": [[9.572, 2.608, 6.898], [8.85, 7.105, 1.087], [0.16, 1.844, 0.673], [7.307, 6.858, 3.886], [6.138, 1.825, 0.191], [9.112, 3.597, 9.854], [3.457, 0.726, 4.597], [1.171, 9.558, 4.036], [8.938, 9.713, 4.391], [3.765, 4.56, 0.573], [10.235, 4.63, 1.915], [1.72, 3.028, 2.975]], "O": [[4.699, 6.202, 1.269], [1.709, 5.581, 6.329], [9.606, 9.577, 6.016], [2.655, 2.179, 5.691], [2.969, 2.948, 10.828], [5.981, 4.336, 3.148], [0.432, 1.943, 6.99], [9.424, 7.243, 7.961], [8.129, 6.845, 10.45], [9.556, 4.077, 8.249], [1.2, 8.16, 5.083], [3.888, 10.275, 3.335], [3.117, 7.347, 9.993], [1.714, 9.543, 2.346], [5.547, 6.953, 3.824], [6.963, 2.208, 1.828], [0.604, 3.373, 1.564], [2.903, 1.639, 3.02], [8.504, 9.468, 8.975], [8.982, 3.6, 2.895], [5.132, 3.474, 7.633], [4.784, 0.968, 1.219], [10.003, 0.944, 1.825], [4.513, 6.378, 7.279], [1.795, 7.78, 7.939], [5.236, 1.843, 9.507], [5.935, 7.961, 10.042], [7.393, 0.608, 10.57], [10.408, 4.035, 5.993], [0.307, 2.158, 3.846], [8.006, 0.179, 3.681], [7.374, 3.141, 9.754], [10.469, 6.314, 0.959], [7.504, 3.576, 6.819], [3.946, 9.602, 8.447], [10.285, 6.682, 5.683], [5.251, 1.225, 4.196], [10.428, 9.775, 3.499], [3.485, 4.015, 2.418], [1.594, 0.755, 0.835], [4.404, 4.762, 5.104], [6.42, 8.633, 7.639], [2.694, 1.307, 8.491], [10.05, 2.174, 10.193], [7.932, 6.201, 2.323], [5.417, 3.617, 0.666], [6.283, 0.657, 7.375], [8.658, 1.487, 8.037], [3.899, 4.846, 9.624], [7.226, 6.028, 7.943], [5.648, 8.946, 1.786], [1.729, 4.234, 4.316], [3.482, 9.563, 0.202], [1.081, 10.068, 7.915], [5.622, 9.544, 5.289], [1.686, 10.865, 5.046], [9.047, 4.371, 0.525], [0.946, 5.706, 9.309], [2.678, 6.618, 3.598], [2.384, 3.824, 7.824], [3.711, 0.051, 6.31], [9.054, 1.849, 5.368], [10.449, 10.689, 10.417], [9.203, 8.755, 1.305], [7.704, 8.561, 3.946], [7.526, 5.864, 5.352], [2.268, 5.577, 0.894], [10.801, 5.655, 3.275], [0.976, 8.597, 10.668]], "Ta": [[1.866, 0.626, 6.931], [9.401, 1.856, 3.553], [8.895, 0.299, 9.569], [4.309, 5.638, 3.474], [4.765, 7.962, 0.487], [2.358, 9.041, 9.246], [3.622, 2.889, 9.132], [5.31, 10.013, 7.06], [6.697, 2.403, 8.096], [7.633, 7.691, 8.865], [1.055, 6.216, 4.571], [1.409, 3.588, 6.13], [3.117, 10.861, 1.636], [1.141, 6.61, 10.852]], "Zr": [[10.782, 8.327, 6.838], [9.014, 5.507, 6.821], [2.838, 5.912, 8.196], [5.829, 5.156, 6.526], [4.987, 2.535, 2.709], [6.117, 10.126, 3.502], [7.242, 4.229, 1.575], [10.735, 9.902, 1.369]]}}, "structure_relaxed_by_dft": {"cubic_cell_side_angstrom": 10.863, "positions_angstrom": {"Al": [[9.516, 2.611, 6.839], [8.796, 7.107, 1.073], [0.177, 1.829, 0.639], [7.265, 6.841, 3.871], [6.146, 1.799, 0.212], [9.088, 3.601, 9.794], [3.465, 0.732, 4.599], [1.18, 9.51, 4.023], [8.911, 9.688, 4.386], [3.752, 4.529, 0.578], [10.203, 4.623, 1.892], [1.705, 3.012, 2.957]], "O": [[4.695, 6.158, 1.269], [1.693, 5.569, 6.319], [9.57, 9.578, 6.012], [2.651, 2.17, 5.673], [2.945, 2.925, 10.804], [5.977, 4.342, 3.146], [0.421, 1.948, 6.943], [9.399, 7.186, 7.932], [8.065, 6.749, 10.421], [9.522, 4.049, 8.181], [1.208, 8.145, 5.105], [3.878, 10.232, 3.363], [3.075, 7.328, 9.99], [1.728, 9.498, 2.336], [5.511, 6.952, 3.806], [6.986, 2.217, 1.841], [0.604, 3.358, 1.541], [2.903, 1.63, 3.021], [8.537, 9.41, 8.958], [8.94, 3.64, 2.882], [5.101, 3.447, 7.621], [4.827, 0.933, 1.265], [9.961, 0.948, 1.793], [4.464, 6.36, 7.235], [1.74, 7.748, 7.97], [5.223, 1.819, 9.495], [5.923, 7.939, 9.987], [7.398, 0.597, 10.526], [10.362, 4.041, 5.923], [0.286, 2.162, 3.818], [7.984, 0.177, 3.637], [7.354, 3.127, 9.717], [10.405, 6.315, 0.958], [7.469, 3.548, 6.774], [3.91, 9.498, 8.393], [10.23, 6.683, 5.639], [5.252, 1.224, 4.209], [10.393, 9.702, 3.477], [3.48, 3.99, 2.413], [1.615, 0.758, 0.844], [4.362, 4.731, 5.071], [6.434, 8.582, 7.611], [2.671, 1.265, 8.487], [10.015, 2.168, 10.124], [7.892, 6.209, 2.312], [5.405, 3.582, 0.679], [6.259, 0.617, 7.373], [8.629, 1.473, 7.981], [3.894, 4.825, 9.603], [7.189, 5.987, 7.901], [5.591, 8.91, 1.769], [1.725, 4.234, 4.289], [3.465, 9.547, 0.176], [1.047, 10.036, 7.89], [5.599, 9.48, 5.258], [1.686, 10.825, 5.017], [9.029, 4.351, 0.508], [0.931, 5.636, 9.316], [2.663, 6.643, 3.588], [2.374, 3.799, 7.804], [3.704, 0.06, 6.303], [8.986, 1.856, 5.317], [10.486, 10.684, 10.365], [9.114, 8.772, 1.244], [7.684, 8.533, 3.938], [7.478, 5.832, 5.312], [2.263, 5.547, 0.933], [10.762, 5.661, 3.236], [0.948, 8.565, 10.671]], "Ta": [[1.851, 0.621, 6.891], [9.321, 1.87, 3.5], [8.904, 0.309, 9.522], [4.272, 5.636, 3.445], [4.731, 7.916, 0.457], [2.309, 9.058, 9.239], [3.608, 2.858, 9.106], [5.288, 9.933, 7.029], [6.673, 2.372, 8.071], [7.628, 7.638, 8.833], [1.037, 6.2, 4.559], [1.402, 3.581, 6.103], [3.126, 10.819, 1.654], [1.145, 6.581, 10.834]], "Zr": [[10.743, 8.308, 6.833], [8.969, 5.482, 6.756], [2.806, 5.89, 8.181], [5.792, 5.126, 6.5], [5.012, 2.543, 2.734], [6.095, 10.079, 3.468], [7.217, 4.264, 1.544], [10.693, 9.852, 1.355]]}}, "run_times": ["melt and quench on the learned potential PET-MAD-S 1.6 (with VASP's single points, to correct its pressure), 6 runs (96 to 103 atoms): 7,172 to 8,355 s each on 4 vCPUs (AMD EPYC).", "r²SCAN+rVV10 relaxation in VASP, 6 runs (96 to 103 atoms): 369 to 937 s each on 16 vCPUs (AMD EPYC).", "r²SCAN response to a field in VASP, 4 runs (96 to 103 atoms): 1,118 to 2,186 s each on 16 vCPUs (AMD EPYC, Intel Xeon).", "r²SCAN+rVV10 force constants in VASP, 4 runs (96 to 103 atoms): 511 to 728 s each on 16 vCPUs (AMD EPYC, Intel Xeon).", "r²SCAN+rVV10 elastic constants in VASP, 6 runs (96 to 103 atoms): 882 to 1,330 s each on 16 vCPUs (AMD EPYC).", "HSE06 levels in VASP, 4 runs (96 to 103 atoms): 130 to 225 s each on 16 vCPUs (AMD EPYC, Intel Xeon).", "r²SCAN optical spectrum in VASP, 4 runs (96 to 103 atoms): 420 to 864 s each on 16 vCPUs (AMD EPYC, Intel Xeon)."]}